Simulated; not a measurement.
{"formula": "Y4ScMg5", "space_group": "P4/mmm", "property": "relaxed structure and formation energy", "method": {"name": "r²SCAN", "program": "dft", "known_error": "On alloys and other crystals with few anions or none in our tests, it missed measured formation enthalpies by 0.05 eV per atom and volumes by 1.5% on average. Its competing phases and elements may have used any of our builds. Put on one zero, their energies agreed within 0.13 meV per atom in nine of ten, but about one magnetic run in fifty ended in another state."}, "notes": ["A learned potential took the relaxation's first steps, and DFT finished it. No distortion of lower symmetry was looked for, except any that an order of spins or orbitals brings, so the crystal may be unstable against one.", "The hull is built from a list of measured and predicted phases of these elements, in the same method. Most of those were relaxed by a learned potential and then loosely by DFT, which in a few left the potential's cell as it was.", "In our tests the cohesive energies of 22 transition metals missed by 0.4 eV per atom on average, and a compound carries its elements' errors in proportion.", "The states at the Fermi level are averaged over about 0.1 eV.", "A label such as Y1 counts that element's sites, in the structure's order.", "The formation energy is relative to hcp Y (ferromagnetic in r²SCAN, unlike the real metal; the moments lower that metal by about 40 meV per Y atom), hcp Sc (ferromagnetic in r²SCAN, unlike the real metal; the moments lower that metal by about 40 meV per Sc atom) and hcp Mg.", "Our list of phases has no other structure of this formula, so none was compared."], "caution": "Some of these results are doubtful; see the notes after them.", "values": {"formation_energy_eV_per_atom": -0.094, "energy_above_hull_meV_per_atom": 6, "cohesive_energy_eV_per_atom": 3.0, "band_gap_eV": 0.0, "states_at_fermi_level_per_eV_per_atom": 0.94, "unenhanced_sommerfeld_coefficient_mJ_per_K2_per_mol_of_atoms": 2.22, "density_g_per_cm3": 3.23, "volume_Å3_per_atom": 26.87, "magnetic_order": "antiferromagnetic", "kind_of_order_is_decided_in_this_method": false, "net_moment_μB_per_formula_unit": 0.0, "dimensions_of_bonding": 3, "is_polar": false, "nearest_neighbours_Å": {"Sc–Mg": 3.15, "Y–Mg": 3.29}, "neighbours": {"Y1": "8 Mg (4 at 3.30 and 4 at 3.31 Å), 1 Sc at 3.66 Å and 4 Y at 3.76 Å", "Y2": "8 Mg (4 at 3.29 and 4 at 3.30 Å) and 4 Y at 3.76 Å", "Sc": "8 Mg at 3.15 Å and 2 Y at 3.66 Å", "Mg1": "8 Y at 3.30 Å", "Mg2": "4 Sc at 3.15 Å, 4 Y at 3.31 Å and 1 Mg at 3.38 Å", "Mg3": "8 Y (4 at 3.29 and 4 at 3.30 Å)"}, "shortest_distances_of_other_pairs_Å": {"Sc–Sc": 3.76}, "lowest_mixture_of_other_formulas": [{"formula": "YMg", "space_group": "Pm-3m", "share_of_atoms": 0.6, "formation_energy_eV_per_atom": -0.112, "structure_is_from": "the Materials Project"}, {"formula": "YMg2", "space_group": "P6_3/mmc", "share_of_atoms": 0.3, "formation_energy_eV_per_atom": -0.108, "structure_is_from": "the Materials Project"}, {"formula": "Sc", "share_of_atoms": 0.1}], "energy_above_that_mixture_meV_per_atom": 6}, "structure": {"cell": {"a": 3.759, "c": 19.01}, "sites": [["Y", "2g", 0, 0, 0.1927], ["Y", "2g", 0, 0, 0.3972], ["Sc", "1a", 0, 0, 0], ["Mg", "1d", 0.5, 0.5, 0.5], ["Mg", "2h", 0.5, 0.5, 0.089], ["Mg", "2h", 0.5, 0.5, 0.2951]], "relaxed_in": "r²SCAN", "before_relaxation": {"source": "a calculated one from the Alexandria database", "space_group": "P4/mmm", "cell": {"a": 3.757, "c": 18.881}, "sites": [["Y", "2g", 0, 0, 0.1934], ["Y", "2g", 0, 0, 0.3977], ["Sc", "1a", 0, 0, 0], ["Mg", "1d", 0.5, 0.5, 0.5], ["Mg", "2h", 0.5, 0.5, 0.0896], ["Mg", "2h", 0.5, 0.5, 0.2957]]}}, "notes_on_the_results": {"notes": ["The relaxed crystal is itself among the listed phases, one from Alexandria.", "The magnetic order is undecided, since the lowest states are too close to rank with confidence. DFT often gives a metal weak moments that the real one lacks, so this one's may not be real."]}, "run_times": {"relaxation_and_ground_state": ["The learned potential PET-MAD, first guess at the structure, which DFT may not use (10 atoms): 10 s on 4 vCPUs (AMD EPYC).", "r²SCAN single point, 7 runs (10 atoms): from 10 s (128 k-points, light settings) to 36 s (196 k-points, spin-polarised, light settings) on 4 vCPUs (AMD EPYC), summing to 3.0 min.", "r²SCAN single point, 9 runs (spin-polarised): from 18 s (10 atoms, 400 k-points) to 88 s (20 atoms, 200 k-points) on 16 vCPUs (AMD EPYC), summing to 5.3 min.", "r²SCAN relaxation (10 atoms, 144 k-points, spin-polarised, 4 steps): 19 s on 16 vCPUs (AMD EPYC).", "r²SCAN single point with band energies (20 atoms, 200 k-points, bands at 74 k-points, spin-polarised): 61 s on 16 vCPUs (AMD EPYC).", "Together these used 2.0 vCPU-hours."]}}